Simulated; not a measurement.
{"series": "Loss of Cl from AlClₙ(OH)₃₋ₙ as a radical, in the gas", "what_changes": "the number of Cl ligands, n", "about": "These values are gathered from the members' own records, and the series may have further members that aren't given here. A pair of members is compared in the methods that have both. The methods disagree on it if two put it in opposite orders, each by more than any stated margin, and it's otherwise too close to tell if one is within that margin. Signs are counted likewise. A percentage is null where the mean size is within the margin. Agreement between methods doesn't show that they're right.", "quantities": [{"quantity": "the reaction's enthalpy at 298 K, in kJ/mol", "methods_and_checks": ["Single points, in Gaussian bases, on PBE0-D3(BJ) structures, with shared vibrational and spin–orbit terms. CCSD(T) is in a triple-zeta basis, with MP2's correction to quadruple zeta. A member may never have been made. The check that follows covers only the members that are marked as within it. On 36 measured main-group bond enthalpies (nearly all to H, halogens or alkyls, and none of them to Ga or In), ωB97M-V is off by a mean of 10 kJ/mol (3.1%), and passes the marks that were set beforehand."], "members": [{"member": "AlCl(OH)2", "ωB97M-V": 504.2, "PBE0-D3(BJ)": 483.2, "r²SCAN-D4": 487.0, "ωB97M(2)": 493.2, "CCSD(T)": 493.7}, {"member": "AlCl2(OH)", "ωB97M-V": 495.7, "PBE0-D3(BJ)": 475.6, "r²SCAN-D4": 480.0, "ωB97M(2)": 485.8, "CCSD(T)": 486.1}, {"member": "AlCl3", "ωB97M-V": 487.8, "PBE0-D3(BJ)": 468.3, "r²SCAN-D4": 473.1, "ωB97M(2)": 479.1, "CCSD(T)": 479.2}], "agreement": {"margin": 4.0, "all methods": {"on_each_member's_sign": {"agree": 3, "disagree": 0}, "on_each_pair's_order": {"agree": 3, "disagree": 0}}, "PBE0-D3(BJ) against ωB97M-V": {"on_each_member's_sign": {"agree": 3, "disagree": 0}, "on_each_pair's_order": {"agree": 3, "disagree": 0}, "mean_difference": -20.2, "mean_absolute_difference_as_percent_of_the_mean_size": 4.1, "mean_absolute_difference_in_changes_between_members_as_percent_of_their_mean_size": 9.1}, "r²SCAN-D4 against ωB97M-V": {"on_each_member's_sign": {"agree": 3, "disagree": 0}, "on_each_pair's_order": {"agree": 3, "disagree": 0}, "mean_difference": -15.9, "mean_absolute_difference_as_percent_of_the_mean_size": 3.2, "mean_absolute_difference_in_changes_between_members_as_percent_of_their_mean_size": 15.2}, "ωB97M(2) against ωB97M-V": {"on_each_member's_sign": {"agree": 3, "disagree": 0}, "on_each_pair's_order": {"agree": 3, "disagree": 0}, "mean_difference": -9.87, "mean_absolute_difference_as_percent_of_the_mean_size": 2.0, "mean_absolute_difference_in_changes_between_members_as_percent_of_their_mean_size": 14.0}, "CCSD(T) against ωB97M-V": {"on_each_member's_sign": {"agree": 3, "disagree": 0}, "on_each_pair's_order": {"agree": 3, "disagree": 0}, "mean_difference": -9.57, "mean_absolute_difference_as_percent_of_the_mean_size": 1.9, "mean_absolute_difference_in_changes_between_members_as_percent_of_their_mean_size": 11.6}}}, {"quantity": "the length of the bond that breaks, in Å", "methods_and_checks": ["Relaxed in PBE0-D3(BJ), in the DFT code. On 33 measured gas-phase bond lengths, PBE0-D3(BJ) is off by a mean of 0.009 Å (0.5%), and passes the marks that were set beforehand."], "members": [{"member": "AlCl(OH)2", "PBE0-D3(BJ)": 2.081}, {"member": "AlCl2(OH)", "PBE0-D3(BJ)": 2.078}, {"member": "AlCl3", "PBE0-D3(BJ)": 2.068}]}]}